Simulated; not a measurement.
{"formula": "Ti5TaIn2", "space_group": "I4/mmm", "property": "orbital make-up of the electronic states", "method": {"name": "r²SCAN, with Löwdin's projections of the states", "program": "our DFT code", "known_error": "In our tests on 61 crystals, our DFT code and VASP agreed within 0.05 eV on a centre and 1 point on a share nine times in ten, but another choice of orbitals often changes a share by 10 to 60% of itself, and typically moves a centre by 0.1 eV, or by 0.3 for an early metal's d and 0.7 for a metal's p."}, "notes": ["Our DFT code projects the states on free atoms' orbitals, made orthogonal by Löwdin's method, and our own script averages over energy, so counts and shares are approximate.", "A shell's centre is the mean energy of the middle 80% of its filled states, over all its element's atoms, and its marks are the means around their 10% and 90% points. Its count includes its share of the bonds, so a formally empty shell has one too.", "Energies are from the Fermi level, and states are counted down to −17 eV. A shell may have gaps between its marks, so its centre is a mean and needn't be a level. Weight in a distant band can pull a mark far out, and the centre too.", "Densities of states are of both spins, and are converged to about 5%, except beside narrow peaks and in dips. Those at the Fermi level are averaged over about 0.1 eV, so beside a steep edge they take in its tail.", "The rest of the states lies in shells that aren't named, such as most elements' outer s, or in no orbital, as between the atoms. Most metals' empty p shells aren't projected on, so their neighbours' counts and shares take in part of that weight.", "These states are calculated without spin–orbit coupling, which would split In 5p and Ta 5d.", "The remaining notes are on the crystal's structure and ground state.", "r²SCAN can give a metal moments that are too large, or that the real one lacks, and can choose the wrong order."], "structure": {"cell": {"a": 4.74, "c": 13.028}, "sites": [["Ti", "2a", 0, 0, 0], ["Ti", "8g", 0, 0.5, 0.1155], ["Ta", "2b", 0, 0, 0.5], ["In", "4e", 0, 0, 0.2504]], "relaxed_in": "r²SCAN", "starting_structure": "a calculated one from the Alexandria database"}, "values": {"filled_shells": {"Ti 3d": {"electrons_per_atom": 2.9, "centre_eV": -1.2, "lower_mark_eV": -3.0, "upper_mark_eV": -0.3}, "Ta 5d": {"electrons_per_atom": 4.2, "centre_eV": -1.32, "lower_mark_eV": -2.8, "upper_mark_eV": -0.4}, "In 5s": {"electrons_per_atom": 1.2, "centre_eV": -6.0, "lower_mark_eV": -8.1, "upper_mark_eV": -2.9}, "In 5p": {"electrons_per_atom": 2.6, "centre_eV": -2.56, "lower_mark_eV": -5.9, "upper_mark_eV": -0.6}}, "states_at_the_fermi_level_per_eV_per_atom": 0.7, "mean_states_per_eV_per_atom_in_ranges_from_the_fermi_level": {"−1.5 to 0 eV": 1.22, "−0.3 to 0 eV": 0.91, "0 to 0.3 eV": 0.64, "0 to 1.5 eV": 0.99}, "shares_at_the_fermi_level_percent": {"Ti 3d": 76, "Ta 5d": 10, "In 5p": 8, "the rest": 5}, "states_at_the_fermi_level_per_eV_per_atom_of_its_element": {"Ti 3d": 0.86, "Ta 5d": 0.55, "In 5s": 0.011, "In 5p": 0.23}}, "ground_state": {"method": "r²SCAN", "program": "our DFT code", "energy_above_hull_meV_per_atom": 20, "magnetic_order": "antiferromagnetic"}, "notes_on_the_results": {"notes": ["Within 1.5 eV of the Fermi level the density of states, per eV and atom and averaged over about 0.1 eV, is highest (1.78) at −0.60 eV. It stays above half of that from −1.18 to −0.12 eV. Within 1.5 eV of the Fermi level it is lowest (0.57) at +0.10 eV."]}, "run_times": {"this_property": ["Our DFT code, r²SCAN single point with density of states (16 atoms, 192 k-points, 980-point k-mesh for the density of states, spin-polarised): 88 s on 16 vCPUs (AMD EPYC)."]}}